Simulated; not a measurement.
{"formula": "Cu2(OH)3Cl", "space_group": "P2_1/m", "property": "band gap and magnetic moments under pressure", "method": {"name": "r²SCAN+rVV10, from cells of slightly less and more volume with the shape and atoms relaxed, at 0 K", "program": "dft", "known_error": "In our tests of r²SCAN on nine mostly stiff crystals without moments, the gap's dE/d ln V was on average 1.0 eV from the measured one and its dE/dP 7 meV per GPa, though a soft crystal's error per GPa can be many times that, and those tests say nothing of a magnet's slopes."}, "notes": ["Its molecules, chains or layers are only weakly bound to one another, so the modulus, and any slope per GPa, is rough.", "The remaining notes are on the crystal's structure and ground state.", "A real form can lie above another if it is made at high pressure or temperature. DFT can also misrank two forms, as r²SCAN puts rutile above anatase, and hcp Co above bcc.", "Without a U, the gap in r²SCAN+rVV10 of a compound with moments on an open d shell can be several times too narrow.", "r²SCAN+rVV10 can choose the wrong magnetic order, or give one to a crystal that really has none."], "caution": "Some of these results are doubtful; see the notes after them.", "values": {"gap_slope_with_pressure_meV_per_GPa": 24.6, "gap_slope_with_log_volume_eV": -1.16, "least_direct_gap_slope_with_log_volume_eV": -0.26, "log_moment_slope_with_log_volume": -0.04, "hydrostatic_bulk_modulus_GPa": 47.2}, "structure": {"cell": {"a": 5.606, "b": 6.053, "c": 5.674, "beta": 93.36}, "sites": [["Cu", "2a", 0, 0, 0], ["Cu", "2e", 0.5026, 0.25, 0.9866], ["O", "2e", 0.1241, 0.25, 0.1735], ["O", "4f", 0.3157, 0.5056, 0.8572], ["H", "2e", 0.0692, 0.25, 0.3329], ["H", "4f", 0.3001, 0.5314, 0.6868], ["Cl", "2e", 0.7897, 0.25, 0.6235]], "relaxed_in": "r²SCAN+rVV10", "starting_structure": "a measured one from the Crystallography Open Database"}, "ground_state": {"method": "r²SCAN+rVV10", "program": "dft", "energy_above_hull_meV_per_atom": 6, "band_gap_eV": 1.05, "magnetic_order": "antiferromagnetic"}, "notes_on_the_results": {"notes": ["With 2% less and more volume (steps of 0.02 in ln V), and the shape and atoms relaxed, in the same magnetic order, the pressure changes by +0.99 and −0.90 GPa, which is a bulk modulus of 47.2 GPa. Each 1% of volume changes a by 0.33%, b by 0.16% and c by 0.51%, and the angles too.", "The r²SCAN+rVV10 gap changes by +24 meV when squeezed and by −23 meV when stretched, so dE/d ln V is −1.16 eV and dE/dP is 24.6 meV per GPa.", "The least direct gap changes by +4 meV when squeezed and by −6 meV when stretched, so its dE/d ln V is −0.26 eV and its dE/dP is 5.4 meV per GPa.", "The integral of the spin density's size, which is 0.21 μB per atom, changes by +0.07% when squeezed and by −0.08% when stretched, so d ln m/d ln V is −0.04.", "A slope of under 1 eV in the volume is within the method's error, so even its sign is unsure.", "The remaining notes are on the crystal's structure and ground state.", "The crystal lies 6 meV per atom above another structure of this formula, one from the Materials Project in space group P2_1/c."]}, "run_times": {"this_property": ["r²SCAN+rVV10 relaxation in a fixed cell, 7 runs (36 atoms, 120 k-points, spin-polarised): from 31 s (2 steps) to 62 s (6 steps) on 16 vCPUs (AMD EPYC), summing to 5.6 min.", "r²SCAN+rVV10 single point with band energies, 3 runs (36 atoms, 120 k-points, bands at 36 k-points, spin-polarised): 29 to 34 s each on 16 vCPUs (AMD EPYC), summing to 93 s.", "Together these used 1.9 vCPU-hours."]}}